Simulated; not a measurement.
{"formula": "Sr2Ca3Mg3", "space_group": "Immm", "property": "Bader charges", "method": {"name": "r²SCAN, with Bader's analysis of the density", "program": "our DFT code", "known_error": "In our tests on over 100 crystals, our DFT code's and VASP's mean charges of an element differed by 0.01 e in the median, and by about 0.3 e at most, in perchlorates, where our DFT code's match a calculation with all the electrons."}, "notes": ["Sites are numbered by element in the order of the structure's list, and are given only where an element's atoms differ by 0.05 e or more.", "A Bader charge is not an oxidation state: in a salt it's usually smaller, and in an alloy it also counts how the atoms share the space.", "Our own script averages the atoms' charges, and gives any maximum of the density on a bond between two like atoms of a non-metal or metalloid to those atoms."], "caution": "Some of these results are doubtful; see the notes after them.", "structure": {"cell": {"a": 4.26, "b": 5.811, "c": 23.95}, "sites": [["Sr", "4i", 0, 0, 0.2275], ["Ca", "2a", 0, 0, 0], ["Ca", "4j", 0.5, 0, 0.385], ["Mg", "2c", 0.5, 0.5, 0], ["Mg", "4j", 0.5, 0, 0.1093]], "relaxed_in": "r²SCAN", "starting_structure": "a calculated one from the Alexandria database"}, "values": {"mean_charges_e": null}, "ground_state": {"method": "r²SCAN", "program": "our DFT code", "energy_above_hull_meV_per_atom": 85, "magnetic_order": "ferromagnetic", "kind_of_order_is_decided_in_this_method": false}, "notes_on_the_results": {"notes": ["A run for this analysis departs from the ground state's: a moment differs by 0.50 μB. So one of the two isn't converged, or they are in different states. For that reason its figures, which follow, don't count as the crystal's values.", "Bader charges, in e, as each element's mean: Ca +1.16 and Mg −1.42.", "The density has maxima away from the nuclei, whose 0.74 electrons per formula unit belong to no atom.", "Some are so faint that a small change of the density could remove them. Sr has +0.75 e with them and about +0.46 without, so its charge is not settled.", "Where an element's atoms differ, their charges by site are: Ca1 +1.21, Ca2 +1.14, Mg1 −1.15 and Mg2 −1.55.", "The atoms' regions have mean volumes, in Å³, of: Sr 32.0, Ca 20.7 and Mg 52.1. They leave out 5% of the cell, where the density is under 0.001 electrons per bohr³ or belongs to no atom.", "The remaining notes are on the crystal's structure and ground state.", "DFT often gives a metal weak moments that the real one lacks, so this one's may not be real."]}, "run_times": {"this_property": ["Our DFT code, r²SCAN single point with Bader charges, 2 runs (8 atoms, 336 k-points, spin-polarised): 55 to 64 s each on 16 vCPUs (AMD EPYC)."]}}